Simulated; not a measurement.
{"formula": "Zr3AlN", "space_group": "Cmcm", "property": "dilute substitutional solute", "of": {"solute": "Cu"}, "method": {"name": "r²SCAN supercell, relaxed in a fixed cell and corrected for its strain", "program": "dft", "known_error": "In pure non-magnetic metals, plain r²SCAN missed 22 measured heats of solution by 0.13 eV on average and up to 0.5, 32 changes of volume by 0.6 Å³ and up to 3.8, with transition metals' the worst, and 18 bindings with a vacancy by 0.07 eV and up to 0.2, and all three heats at saturation were 0.3 to 0.7 eV too high; no compound was checked."}, "notes": ["One atom of Cu took the place of one of Al or N or Zr in a supercell of 60 atoms that repeats every 10.1 Å, and the atoms were relaxed in the fixed cell. Each of four unlike sites was calculated.", "An element's sites are numbered in the order in which the structure lists them."], "values": {"replaces": "Al", "heat_of_solution_from_its_element_eV": -0.28, "chemical_potential_of_the_replaced_atom_for_that_heat_from_its_element_eV": -1.34, "heat_of_solution_at_saturation_eV": 0.32, "change_of_volume_Å3_per_solute_atom": -3.4}, "structure": {"cell": {"a": 3.37, "b": 11.54, "c": 8.996}, "sites": [["Zr", "4c", 0, 0.0451, 0.25], ["Zr", "8f", 0, 0.3733, 0.0422], ["Al", "4c", 0, 0.7474, 0.25], ["N", "4a", 0, 0, 0]], "relaxed_in": "r²SCAN", "starting_structure": "a calculated one from the Materials Project"}, "ground_state": {"method": "r²SCAN", "program": "dft", "energy_above_hull_meV_per_atom": 0, "magnetic_order": "none"}, "notes_on_the_results": {"notes": ["Its heat of solution on Al is −0.28 eV, counted from fcc Cu (space group Fm-3m), so dissolving it gives off heat. That is for the growth of the host that favours the solute most, with a chemical potential, counted from the element at 0 K, of −1.34 eV for Al, in equilibrium with elemental Zr and solid Zr₂N from the Materials Project. The heat would be 1.98 eV on N, 2.23 eV on Zr2 and 2.40 eV on Zr1, in the growth that favours each. So those differences needn't be site preferences. The Cu prefers the site of Al to that of N by 2.36 eV where the host is grown poorest in Al, the site of Al to that of N by 2.16 eV where it is poorest in N, and the site of Al to that of Zr2 by 1.87 eV where it is poorest in Zr. At saturation the heat on Al is 0.32 eV, with chemical potentials, counted from the elements at 0 K, of −0.60 eV for Cu and −1.34 eV for Al, in equilibrium with solid Zr₃CuN from Alexandria. That heat depends on how stable solid Zr₃CuN really is, for which only a predicted structure was used. The higher the heat at saturation, the less dissolves.", "With the Cu on Al, relaxing moves the nearest atoms: 9 Zr by 0.03 Å inwards on average; 2 Al by 0.04 Å outwards. The Cu stays on the site, and as nearest neighbours has 9 Zr at 2.82 to 3.47 Å and 2 Al at 3.41 Å. By the cell's stress and the host's bulk modulus, each atom of Cu would shrink the crystal by 3.4 Å³, or 19% of a mean atom's volume. The Cu has next to no moment.", "On N the Cu would change the volume by +15.9 Å³, and has 6 Zr at 2.47 to 2.51 Å. On Zr2 it would change the volume by −4.2 Å³, ends 0.62 Å off the site, and has 3 Al at 2.59 to 2.67 Å, 2 N at 2.84 Å and 2 Zr at 2.89 Å. On Zr1 it would change the volume by −4.3 Å³, and has 2 N at 2.47 Å and 2 Al at 2.66 Å.", "No site between the atoms was calculated. Each cell was relaxed again after the Cu had been pushed 0.3 Å off its place, so that no symmetry could hold it. That gained no more than 0.02 eV. A lower form may still have been missed. Zero-point motion and the entropy of vibrations are left out."]}, "run_times": {"this_property": ["Choice of a supercell: 2 s on 16 vCPUs (Intel Xeon).", "r²SCAN single point, 8 runs: from 15 s (10 atoms, 864 k-points) to 6.7 min (60 atoms, 144 k-points) on 4 vCPUs, summing to 25 min.", "r²SCAN single point, 2 runs (60 atoms): 35 s (16 k-points, spin-polarised) and 2.9 min (144 k-points) on 16 vCPUs (AMD EPYC).", "r²SCAN single point (60 atoms, 144 k-points): 5 s on one H100 GPU.", "r²SCAN relaxation in a fixed cell, 8 runs (60 atoms, 16 k-points): from 48 s (4 steps) to 3.5 min (6 steps) on 4 vCPUs, summing to 14 min.", "r²SCAN relaxation in a fixed cell, 2 runs (60 atoms, 16 k-points): 68 s (5 steps) and 86 s (7 steps) on 16 vCPUs.", "r²SCAN relaxation in a fixed cell, 2 runs (60 atoms, 16 k-points): 5 s (6 steps) and 6 s (8 steps) on one H100 GPU.", "Together these used 4.2 vCPU-hours and 15 s of an H100.", "Its runs, timed or not, include those on the perfect crystal, but not any shared ones behind its elements' energies and its competing phases."]}}